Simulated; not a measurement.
{"formula": "YRhGa3", "space_group": "Pm-3m", "property": "optical response and colour of a metal", "method": {"name": "r²SCAN", "program": "dft", "known_error": "In our tests on 21 metals, its reflectance near 633 nm missed the measured one by 4 percentage points in the median, but by 19 to 28 in copper, TiN and AuAl₂, and in an earlier test by 38 in VN."}, "notes": ["The spectrum is that of independent particles, without local fields or spin–orbit coupling. The free electrons' damping isn't calculated, but taken as 0.1 eV. The transitions between bands are smeared by 0.1 eV, and their lifetimes, which would smooth peaks and dips, are left out.", "A reflectance is a flat surface's at normal incidence, and the colour is that of its mirror reflection in daylight. They and ε are means over polarisations. The film is free-standing and has that mean ε, and the sunlight is AM1.5G. The sphere is far smaller than the wavelength, and a value for a range is a mean over photon energy. The dip is the lowest clear local minimum from 390 to 750 nm, and its place is only rough.", "The lowest plasmon is taken as the first energy at which ε₁ rises through zero with an ε₂ under 2, or under 5 if that zero is sharp. The strongest peak of energy loss can lie far higher. Over 8 eV ε₁ often grazes zero, so the plasmon can be many eV wide, and another zero could have counted. Its energy hasn't been tested against measurement."], "values": {"unscreened_plasma_energy_of_free_electrons_eV": 3.25, "lowest_plasmon_eV": 15.01, "interband_onset_eV": null, "reflectance_percent": {"450 nm": 51, "550 nm": 53, "633 nm": 49, "650 nm": 48}, "permittivity_at_633_nm": {"ε1": 7.5, "ε2": 20}, "dip_in_reflectance": {"wavelength_nm": 660, "reflectance_percent": 48}, "interband_ε2": {"0.5 eV": 63, "0.75 eV": 33, "1 eV": 27, "1.25 eV": 24, "1.5 eV": 24, "2 eV": 20, "3 eV": 17, "5 eV": 11}, "colour_CIELAB": {"L*": 77, "a*": -3, "b*": 1, "C*": 3}, "sunlight_absorbed_by_an_opaque_piece_percent": 45, "daylight_through_a_10_nm_film_percent": 20, "absorption_of_a_small_sphere_in_water_um2_per_um3": {"400 to 700 nm": 13, "700 to 1350 nm": 5.7}, "mean_interband_ε2_from_800_to_2500_nm": 30}, "structure": {"cell": {"a": 6.39}, "sites": [["Y", "3c", 0, 0.5, 0.5], ["Rh", "3d", 0.5, 0, 0], ["Ga", "1b", 0.5, 0.5, 0.5], ["Ga", "8g", 0.2095, 0.2095, 0.2095]], "relaxed_in": "r²SCAN", "starting_structure": "a guess, made by putting other elements into a known structure and scaling its cell"}, "ground_state": {"method": "r²SCAN", "program": "dft", "energy_above_hull_meV_per_atom": 42, "magnetic_order": "none"}, "notes_on_the_results": {"notes": ["The mean ε₁ first rises through zero at 1.05 eV, but with an ε₂ of 27 that is too damped to count as a plasmon. The lowest zero that is sharp, or has little loss, is the plasmon at 15.01 eV.", "The mean ε₂ of the transitions between bands is already over 1 at 0.3 eV, the lowest energy that is looked at, so no onset is given. A clear window, in which it stays under 1 just above the plasmon, is looked for only where the plasmon lies under 5 eV.", "The absorption of a small sphere of it in water has no strong, clear peak between 0.5 and 5 eV, but rises to 48 μm² per μm³ by 5 eV. The sphere's plasmon needs ε₁ near −3.5 and a small ε₂."]}, "run_times": {"this_property": ["r²SCAN single point with independent-particle optics (15 atoms, 256 k-points, 209 bands, k·p interpolation between the k-points): 92 s on 4 vCPUs (Intel Xeon)."]}}